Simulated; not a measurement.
{"formula": "Ta2V3Mn", "space_group": "P6_3/mmc", "property": "optical response and colour of a metal", "method": {"name": "r²SCAN", "program": "dft", "known_error": "In our tests on 21 metals, its reflectance near 633 nm missed the measured one by 4 percentage points in the median, but by 19 to 28 in copper, TiN and AuAl₂, and in an earlier test by 38 in VN."}, "notes": ["The spectrum is that of independent particles, without local fields or spin–orbit coupling. The free electrons' damping isn't calculated, but taken as 0.1 eV. The transitions between bands are smeared by 0.1 eV, and their lifetimes, which would smooth peaks and dips, are left out.", "A reflectance is a flat surface's at normal incidence, and the colour is that of its mirror reflection in daylight. They and ε are means over polarisations. The film is free-standing and has that mean ε, and the sunlight is AM1.5G. The sphere is far smaller than the wavelength, and a value for a range is a mean over photon energy.", "The lowest plasmon is taken as the first energy at which ε₁ rises through zero with an ε₂ under 2, or under 5 if that zero is sharp. The strongest peak of energy loss can lie far higher. Over 8 eV ε₁ often grazes zero, so the plasmon can be many eV wide, and another zero could have counted. Its energy hasn't been tested against measurement."], "structure": {"cell": {"a": 5.045, "c": 7.862}, "sites": [["Ta", "4f", "1/3", "2/3", 0.0594], ["V", "6h", 0.8332, 0.6664, 0.25], ["Mn", "2a", 0, 0, 0]], "relaxed_in": "r²SCAN", "starting_structure": "a calculated one from the Open Quantum Materials Database"}, "values": {"unscreened_plasma_energy_of_free_electrons_eV": 3.21, "least_unscreened_plasma_energy_over_polarisations_eV": 3.14, "polarisation_of_plasmon_and_onset": "none, as they are those of the mean ε", "lowest_plasmon_eV": 9.92, "interband_onset_eV": null, "reflectance_percent": {"450 nm": 61, "550 nm": 61, "633 nm": 61, "650 nm": 61}, "permittivity_at_633_nm": {"ε1": 6.1, "ε2": 37}, "interband_ε2": {"0.5 eV": 47, "0.75 eV": 43, "1 eV": 45, "1.25 eV": 39, "1.5 eV": 41, "2 eV": 36, "3 eV": 21, "5 eV": 15}, "colour_CIELAB": {"L*": 83, "a*": -1, "b*": 0, "C*": 1}, "sunlight_absorbed_by_an_opaque_piece_percent": 39, "daylight_through_a_10_nm_film_percent": 11, "width_of_hyperbolic_range_eV": 0.0, "absorption_of_a_small_sphere_in_water_um2_per_um3": {"400 to 700 nm": 9.0, "700 to 1350 nm": 2.8}, "mean_interband_ε2_from_800_to_2500_nm": 43}, "ground_state": {"method": "r²SCAN", "program": "dft", "energy_above_hull_meV_per_atom": 21, "magnetic_order": "none"}, "notes_on_the_results": {"notes": ["The free electrons' plasma energy is 3.21 eV (3.1 across c and 3.4 along c). The mean ε₁ first rises through zero at 0.40 eV, but with an ε₂ of 60 that is too damped to count as a plasmon. The lowest zero that is sharp, or has little loss, is the plasmon at 9.92 eV.", "The mean ε₂ of the transitions between bands is already over 1 at 0.3 eV, the lowest energy that is looked at, so no onset is given. A clear window, in which it stays under 1 just above the plasmon, is looked for only where the plasmon lies under 5 eV.", "The absorption of a small sphere of it in water has no strong, clear peak between 0.5 and 5 eV, but rises to 35 μm² per μm³ by 5 eV. The sphere's plasmon needs ε₁ near −3.5 and a small ε₂.", "From 0.36 eV to 0.46 eV, ε₁ is negative for one polarisation and positive for another. But to count as hyperbolic it has to be larger in size than ε₂ in both, and no such range is 0.05 eV wide. Within that stretch it comes nearest at 0.43 eV, where ε is 15 + 70i across c and −10 + 34i along c.", "The remaining notes are on the crystal's structure and ground state.", "The crystal lies 21 meV per atom above another structure of this formula, one from the Materials Project in space group R-3m."]}, "run_times": {"this_property": ["r²SCAN single point with independent-particle optics (12 atoms, 486 k-points, 196 bands, k·p interpolation between the k-points): 2.1 min on 4 vCPUs (Intel Xeon)."]}}